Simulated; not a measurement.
{"formula": "NbMnAs2", "space_group": "Pnma", "property": "relaxed structure and formation energy", "method": {"name": "r²SCAN", "program": "dft", "known_error": "On magnetic metals in our tests, it missed measured formation enthalpies by 0.08 eV per atom and volumes by 2% on average. Its competing phases and elements may have used any of our builds. Put on one zero, their energies agreed within 0.13 meV per atom in nine of ten, but about one magnetic run in fifty ended in another state."}, "notes": ["A learned potential took the relaxation's first steps, and DFT finished it. No distortion of lower symmetry was looked for, except any that an order of spins or orbitals brings, so the crystal may be unstable against one.", "The hull is built from a list of measured and predicted phases of these elements, in the same method. Most of those were relaxed by a learned potential and then loosely by DFT, which in a few left the potential's cell as it was.", "In our tests the cohesive energies of 22 transition metals missed by 0.4 eV per atom on average, and a compound carries its elements' errors in proportion.", "A label such as As1 counts that element's sites, in the structure's order.", "The formation energy is relative to bcc Nb, antiferromagnetic δ-Mn (lower in r²SCAN than its usual form) and black As (not its usual form).", "Our list of phases has no other structure of this formula, so none was compared.", "r²SCAN can give a metal moments that are too large, or that the real one lacks, and can choose the wrong order."], "caution": "Some of these results are doubtful; see the notes after them.", "structure": {"cell": {"a": 5.952, "b": 3.526, "c": 12.722}, "sites": [["Nb", "4c", -0.0099, 0.25, 0.1689], ["Mn", "4c", 0.0125, 0.25, 0.4083], ["As", "4c", 0.1764, 0.25, 0.6976], ["As", "4c", 0.1996, 0.25, 0.9627]], "relaxed_in": "r²SCAN", "before_relaxation": {"source": "a calculated one from the Alexandria database", "space_group": "Pnma", "cell": {"a": 5.795, "b": 3.507, "c": 12.743}, "sites": [["Nb", "4c", 0.0013, 0.25, 0.1708], ["Mn", "4c", 0.0096, 0.25, 0.4161], ["As", "4c", 0.1558, 0.25, 0.6926], ["As", "4c", 0.1932, 0.25, 0.9634]]}}, "values": {"formation_energy_eV_per_atom": -0.557, "energy_above_hull_meV_per_atom": 62, "cohesive_energy_eV_per_atom": 4.41, "band_gap_eV": 0.0, "states_at_fermi_level_per_eV_per_atom": 0.26, "unenhanced_sommerfeld_coefficient_mJ_per_K2_per_mol_of_atoms": 0.61, "density_g_per_cm3": 7.41, "volume_Å3_per_atom": 16.68, "magnetic_order": "antiferromagnetic", "kind_of_order_is_decided_in_this_method": true, "net_moment_μB_per_formula_unit": 0.0, "dimensions_of_bonding": 3, "is_polar": false, "nearest_neighbours_Å": {"Mn–As": 2.48, "Nb–As": 2.64}, "neighbours": {"Nb": "7 As (2 at 2.64, 4 at 2.68 and 1 at 2.90 Å), 3 Mn (1 at 3.01, 1 at 3.05 and 1 at 3.26 Å) and 4 Nb (2 at 3.53 and 2 at 3.62 Å)", "Mn": "5 As (1 at 2.48, 2 at 2.49 and 2 at 2.55 Å), 2 Mn at 2.93 Å and 3 Nb (1 at 3.01, 1 at 3.05 and 1 at 3.26 Å)", "As1": "2 Mn at 2.49 Å and 4 Nb (2 at 2.64 and 2 at 2.68 Å)", "As2": "3 Mn (1 at 2.48 and 2 at 2.55 Å) and 3 Nb (2 at 2.68 and 1 at 2.90 Å)"}, "lowest_mixture_of_other_formulas": [{"formula": "MnAs", "space_group": "P6_3/mmc", "share_of_atoms": 0.5, "formation_energy_eV_per_atom": -0.446, "structure_is_from": "the Materials Project"}, {"formula": "NbAs", "space_group": "I4_1md", "share_of_atoms": 0.5, "formation_energy_eV_per_atom": -0.792, "structure_is_from": "the Materials Project"}], "energy_above_that_mixture_meV_per_atom": 62}, "notes_on_the_results": {"notes": ["The states at the Fermi level are averaged over about 0.1 eV. Its bands overlap so little that this average may be what gives it most of them, so they and the Sommerfeld coefficient are only rough.", "Through its 7 As, Nb shares faces with 2 Nb and 1 Mn, edges with 4 Nb and 2 Mn, and corners with 4 Nb and 10 Mn. Through its 5 As, Mn shares a face with 1 Nb, edges with 2 Nb and 4 Mn, and corners with 10 Nb.", "The relaxed crystal is itself among the listed phases, one built by analogy with a form of NbNiAs₂.", "It has no gap, as the valence and conduction bands overlap, by at least 0.19 eV."]}, "run_times": {"relaxation_and_ground_state": ["The learned potential PET-OMat, first guess at the structure, which DFT may not use (16 atoms): 7 s on 4 vCPUs (AMD EPYC).", "r²SCAN single point (16 atoms, 32 k-points, spin-polarised): 19 s on 4 vCPUs (Intel Xeon).", "r²SCAN single point, 15 runs (spin-polarised): from 11 s (16 atoms, 112 k-points, light settings) to 67 s (32 atoms, 168 k-points) on 16 vCPUs, summing to 6.8 min.", "r²SCAN relaxation, 4 runs (spin-polarised): from 35 s (16 atoms, 160 k-points, 6 steps) to 67 s (32 atoms, 96 k-points, 6 steps) on 16 vCPUs, summing to 3.5 min.", "r²SCAN single point with band energies, 3 runs (16 atoms, 336 k-points, spin-polarised): from 87 s (bands at 21 k-points) to 4.5 min (bands at 170 k-points) on 16 vCPUs (Intel Xeon), summing to 8.8 min.", "Together these used 5.1 vCPU-hours."]}}